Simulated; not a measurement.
{"material": "amorphous Zn₆₀In₂₄W₁₆ oxide", "nominal_atomic_percent": {"In": 9.84, "O": 59.02, "W": 6.56, "Zn": 24.59}, "how_its_cells_were_made": "The learned potential PET-MAD-S 1.6 cooled 6 melts of about 102 atoms (starting temperature 2700 to 3300 K) at 59 to 72 K/ps, with its pressure corrected to DFT's, to 45% of their starting temperature, and then to 300 K in a few ps. VASP, in r²SCAN+rVV10 without spin, then relaxed each glass's atoms and volume at 0 K. Springs kept the hot anions from pairing. So fast a quench leaves more disorder than a real glass has, and the composition may really crystallise or unmix.", "cell": "Number 3 of 6. One cell's values scatter about the glass's.", "atoms_in_the_cell": {"In": 10, "O": 61, "W": 7, "Zn": 25}, "structure": {"method": "A learned potential's quench, last relaxed in r²SCAN+rVV10 by our DFT code.", "cubic_cell_side_angstrom": 10.928, "positions_angstrom": {"In": [[8.5, 5.43, 7.7], [10.14, 2.88, 8.96], [6.79, 6.13, 2.53], [5.31, 8.73, 2.49], [7.86, 0.44, 9.32], [5.24, 5.24, 7.14], [3.09, 3.24, 9.21], [2.83, 6.16, 1.36], [5.46, 5.91, 10.45], [10.68, 6.62, 10.27]], "O": [[7.14, 8.17, 1.4], [0.73, 2.31, 2.04], [5.87, 10.63, 9.77], [6.74, 4.85, 0.87], [9.5, 8.43, 9.98], [0.31, 5.27, 7.04], [3.37, 4.79, 7.88], [6.02, 7.83, 9.74], [3.88, 1.82, 7.73], [3.78, 9.31, 9.09], [1.22, 7.38, 9.05], [9.53, 3.86, 1.74], [0.07, 7.23, 4.06], [2.16, 8.21, 1.12], [9.18, 6.72, 0.89], [1.12, 10.64, 0.71], [9.17, 1.03, 2.55], [3.16, 1.37, 10.34], [8.62, 9.08, 4.92], [2.88, 0.59, 2.83], [3.7, 8.84, 4.15], [5.75, 1.66, 1.45], [9.1, 3.5, 7.1], [6.64, 5.11, 8.77], [5.56, 3.24, 6.19], [3.55, 4.19, 2.02], [1.22, 9.57, 3.4], [6.33, 10.53, 3.0], [9.9, 0.98, 5.53], [5.27, 7.77, 7.22], [2.55, 6.02, 3.46], [5.05, 10.51, 7.12], [7.05, 5.58, 6.09], [3.42, 6.19, 10.31], [9.84, 9.1, 2.01], [8.27, 3.05, 4.07], [1.62, 0.63, 5.38], [8.2, 10.46, 0.28], [1.02, 3.14, 10.14], [6.99, 0.93, 5.68], [9.57, 4.97, 9.56], [1.84, 7.6, 6.33], [0.08, 3.11, 4.31], [8.51, 5.89, 3.63], [4.5, 1.02, 4.95], [10.63, 9.69, 6.68], [9.14, 7.16, 6.8], [5.61, 4.37, 3.51], [4.21, 5.79, 5.33], [2.95, 3.31, 4.6], [0.75, 5.79, 1.1], [4.89, 6.79, 1.68], [4.03, 9.94, 1.29], [4.89, 3.68, 10.21], [1.47, 10.68, 8.04], [8.27, 2.53, 10.14], [9.6, 0.9, 8.22], [6.67, 1.72, 8.03], [6.24, 7.62, 4.06], [7.4, 9.59, 8.05], [0.7, 2.28, 7.4]], "W": [[3.79, 4.68, 3.9], [5.32, 1.4, 6.59], [8.74, 8.68, 0.7], [2.18, 9.9, 1.89], [5.62, 9.09, 8.53], [9.69, 2.65, 3.09], [0.32, 0.58, 6.69]], "Zn": [[2.01, 6.06, 7.59], [4.74, 0.51, 0.15], [3.17, 0.21, 8.7], [8.85, 9.07, 6.95], [3.12, 10.52, 4.82], [10.92, 3.68, 6.13], [8.43, 4.36, 0.14], [10.85, 6.76, 5.91], [6.96, 4.06, 4.95], [1.74, 1.98, 3.73], [7.41, 10.42, 4.54], [1.51, 1.57, 0.39], [5.24, 3.5, 1.23], [7.95, 7.13, 5.06], [10.12, 6.29, 2.59], [8.41, 1.77, 6.64], [4.86, 0.96, 3.04], [2.01, 7.69, 4.39], [6.54, 3.17, 9.31], [1.14, 8.79, 7.71], [2.81, 7.99, 10.03], [10.26, 9.06, 3.94], [7.43, 0.63, 1.69], [0.65, 3.94, 1.02], [4.82, 7.75, 5.36]]}}, "density": {"method": "The volume that VASP's r²SCAN+rVV10 gave after the learned potential's quench.", "known_error": "It was 4% from the measured density (root mean square) in 45 oxide glasses and dense films.", "g_per_cm3": 6.42}, "thermal_conductivity": {"method": "Calculated by the harmonic theory of Allen and Feldman, in r²SCAN+rVV10 without spin, by our plane-wave PAW DFT code. That relaxed the cell's atoms again at its volume, to 0.003 eV/Å, and found its force constants by perturbation theory, at 500 eV and Γ. They were interpolated to 4×4×4 wavevectors, with the long-ranged forces of the Born charges. A mode's diffusivity sums its couplings to the others by the heat flux, and we gave that sum's delta function a Gaussian's standard deviation of 0.94 meV, which is four spacings of the lower half of the modes. The modes have Bose–Einstein statistics, and the structure is frozen at every temperature. Anharmonicity, the long free paths of sound waves, any electrons' heat and a film's interfaces are left out.", "known_error": "It usually reads low, and it failed its check on films. For about 55 bulk oxide glasses at room temperature, it gave a median 0.8 of the measured value, and 0.65 to 1.1 for eight in ten. About a quarter of those were measured as diffusivities, which we multiplied by our own heat capacities. For 19 oxide and nitride films the median was 0.8 too, but that range was 0.5 to 1.6, and it predicted the changes between one laboratory's films no better than assuming none. In–Zn and In–Ga–Zn oxides read 0.45 to 0.75, and no oxide of Hf or Zr could be checked. Other temperatures are nearly unchecked, and the cold values can be much lower still, as Si₃N₄'s was at 100 K.", "at_300_k_w_per_m_k": 0.701, "along_x_y_and_z_at_300_k_w_per_m_k": [0.693, 0.7, 0.708], "by_temperature_w_per_m_k": {"100 K": 0.403, "150 K": 0.522, "200 K": 0.604, "250 K": 0.661, "300 K": 0.701, "400 K": 0.749, "500 K": 0.776, "600 K": 0.792}}, "dielectric_response": {"method": "Perturbation theory in r²SCAN+rVV10 by our DFT code, on a shifted 2×2×2 mesh, with the ions' part from the harmonic modes at Γ. One soft mode can dominate that part in a cell.", "known_error": "These weren't themselves checked against measurements. In 356 oxide cells both constants were a median 2% above those of a method in VASP, whose static constant erred by about 25% against measured oxides. That one was 1.6 to 1.8 times too high for five of nine films with much La or Zr, and only 0.4 to 0.6 of the four highest measured constants, those of Nb₂O₅, SrTa₂O₆, LaLuO₃ and a bismuth borate.", "electronic_dielectric_constant": 4.32, "static_dielectric_constant": 17.8, "mean_born_charges_e": {"In": 3.35, "O": -2.15, "W": 6.11, "Zn": 2.2}}, "run_times": ["r²SCAN+rVV10 relaxation, perturbation theory with a field and Allen–Feldman sums in our DFT code (103 atoms): 723 s on 16 vCPUs (Intel Xeon)."]}